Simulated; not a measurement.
{"formula": "Sr3CePu2N6", "space_group": "C2/m", "property": "band gap", "method": {"name": "HSE06, without phonons or spin–orbit coupling", "program": "dft", "known_error": "We have no test on such magnets, and in our tests on four magnetic dioxides of actinides HSE06 missed the measured gap by 0.3 eV on average."}, "notes": ["Spin–orbit coupling, which is left out, splits a partly filled f shell, and may change this gap markedly.", "Coordinates of k are in the reciprocal axes of the conventional cell.", "The remaining notes are on the crystal's structure and ground state.", "A partly filled 5f shell has several states in r²SCAN, and a calculation can end in one that is up to 0.1 eV per atom above the lowest, with another gap and another ranking of the magnetic orders.", "r²SCAN puts the filled 5f levels of plutonium too high and the empty ones too low, so the real gap may be much wider than r²SCAN's.", "r²SCAN can choose the wrong magnetic order, or give one to a crystal that really has none."], "caution": "The crystal's structure or ground state is in some doubt; see the notes after the results.", "values": {"band_gap_eV": 1.35, "gap_type": "direct", "valence_top_at": "zone-boundary point k = (0.5, 0.5, 0)", "conduction_bottom_at": "zone-boundary point k = (0.5, 0.5, 0)", "least_direct_gap_eV": 1.35, "band_gap_with_spin_orbit_eV": null}, "structure": {"cell": {"a": 15.852, "b": 3.599, "c": 7.247, "beta": 103.63}, "sites": [["Sr", "2a", 0, 0, 0], ["Sr", "4i", 0.3323, 0, 0.6678], ["Ce", "2c", 0, 0, 0.5], ["Pu", "4i", 0.3328, 0, 0.1658], ["N", "4i", 0.1592, 0, 0.614], ["N", "4i", 0.1773, 0, 0.0545], ["N", "4i", 0.489, 0, 0.2727]], "relaxed_in": "r²SCAN", "starting_structure": "a calculated one from the Alexandria database"}, "ground_state": {"method": "r²SCAN", "program": "dft", "energy_above_hull_meV_per_atom": 9, "band_gap_eV": 0.52, "band_gap_with_spin_orbit_eV": 0.35, "magnetic_order": "ferromagnetic"}, "notes_on_the_results": {"notes": ["Both edges belong to the majority spin.", "HSE06 with spin–orbit coupling isn't set up here for magnets. The change that the coupling makes in r²SCAN would leave a gap of 1.18 eV, but what it does to this partly filled shell there needn't hold in HSE06.", "The remaining notes are on the crystal's structure and ground state.", "The ground state's moments on plutonium are the spins alone, without the orbital moments that spin–orbit coupling brings. The real moments on plutonium, and their order, may be quite different, or they may vanish."]}, "run_times": {"this_property": ["HSE06 single point with band energies, 2 runs (12 atoms, 36 k-points, bands at 4 k-points, spin-polarised): 4.2 to 4.5 min each on 16 vCPUs (Intel Xeon).", "PBEsol+U single point, 2 runs (12 atoms, 15 k-points, spin-polarised): 24 to 36 s each on 4 vCPUs (Intel Xeon).", "PBEsol+U search for the lowest filling of the orbitals (12 atoms, 15 k-points, spin-polarised, light settings): 55 s on 4 vCPUs (Intel Xeon).", "Together these used 2.4 vCPU-hours."]}}